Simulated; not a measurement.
{"property": "binding of a point defect to a dislocation", "host": "ZnO", "host_structure": "wurtzite", "dislocation": "threading edge (a-type) dislocation", "burgers_vector": "1/3⟨11-20⟩, 3.24 Å long", "line": "[0001]", "glide_plane": "{1-100}", "form": "8 ring (rings as seen along the line)", "defect": "Li in place of Zn", "series": ["Substitutes for Zn, and its vacancy, at the threading edge (a-type) dislocation (8 ring) in ZnO, by defect", "Li in place of Zn at the dislocations of ZnO, by dislocation"], "definition": "The defect's energy in the perfect crystal less that at its best place found at the core, each over the same cell without it, so that a positive value means attraction. The defect is defined by the atoms added and removed, and may take any shape. The main value has the Fermi level at the middle of each method's own gap, and on each side the charge that HSE06 makes stable there, among those found. The cores' own bands keep their filling.", "cell": "A periodic cell of 680 atoms, 10.4 Å long along the line, has two straight dislocations of opposite sign. Each lies 18 Å from the nearest other, and the cell was strained to cancel its mean stress, except along the line. One dislocation takes the defect.", "method": "Plane-wave PAW DFT in our DFT code, at 0 K, with no vibrations or spin–orbit coupling. Every run has a cutoff of 330 eV (the middle of its fade, and below the program's default for many elements) and Gaussian smearing of 0.01 eV. r²SCAN relaxed the structures, at its own lattice. The values in HSE06 and a dielectric-dependent r²SCAN hybrid (23.0% exact exchange, which is 1/ε∞ in r²SCAN) are single points on those. Each supercell's energy follows our DFT code's search for lower electronic states, magnetic ones included. The reference is a perfect supercell of 672 atoms with the same length along the line. Forces are under 0.02 eV/Å, at the k-point (¼, ¼, ¼). Charged cells have Kumagai and Oba's correction, with r²SCAN's static permittivity (a mean of 9.1), and the two cells are aligned by the potential at the atoms farthest from the cores. A charge counts only where our own test finds its carriers bound to the defect, and not spread through the cell or along a core. A carrier that only a hybrid's own relaxation would trap is missed.", "search": "At the core the learned potential PET-MAD made 62 relaxations, from unlike sites and from random leaps. At each charge of the main search another learned potential relaxed 42 starts. DFT relaxed 12 structures: the lowest of those and some sites picked for their strain or bonding, and at other charges its own lowest. The perfect crystal was searched likewise, with 7 in DFT.", "known_errors": "This kind of calculation missed its small check against measurements. In Si, r²SCAN binds neutral O 44% and neutral B 90% more strongly than measured, and neutral Au 53% more weakly, though measurements average over sites. A weaker check of sites, mostly against images of nitride alloys, passed with 9 of 10: in eight cases in GaN, AlN and diamond (four from one experiment) r²SCAN puts the solute on the observed side of the core, as its size alone would, and in GaN it picks the dislocation that gathers more Al, but not the one that gathers more Mg. Binding energies in other hosts, and the charge levels, are unchecked. In 15 repeats, a cell with 1.8 times the atoms changed r²SCAN's binding by 0.025 eV (3%) on average, and by up to 0.08 eV (20%) for a charged dopant in GaAs. In 5, a longer line changed it by 0.016 eV (1%) on average. In 29 random cases, two searches from different seeds, one twice as wide and neither with exchanges of atoms, gave main values within 0.05 eV in 25. For a vacancy and an interstitial in SiC they differed by 0.6 and 0.7 eV (19 and 66%). In 6 cases the energy at some charge differed by over 0.1 eV, so the other charges and the levels are less sure. On 67 bindings in 14 semiconductors, r²SCAN in VASP differed by 0.024 eV (2%) on average, and at most by 0.18 eV (43%), for Cu in InP. That leaves out five in which VASP ended in another spin state, and those in which it gave no value. In 58 tests of r²SCAN, PBEsol and RPBE on small cells, these settings gave forces within 0.5% of those at 600 eV with the default cores.", "charge": {"at_the_core": -1, "in_the_perfect_crystal": -1}, "binding_energy_eV": {"r²SCAN": 0.52, "HSE06": 0.61, "dielectric-dependent r²SCAN hybrid": 0.64}, "agreement": "All find attraction. They span 0.12 eV, or 20% of their mean size.", "by_charge": {"+1": {"r²SCAN at the core": "leaves holes in a band", "r²SCAN in the perfect crystal": "leaves holes in a band"}, "0": {"r²SCAN at the core": "3 O at 1.82–1.88 Å, 1.0 μB", "r²SCAN in the perfect crystal": "leaves holes in a band"}, "−1": {"r²SCAN at the core": "3 O at 1.83–1.89 Å, 0.0 μB", "r²SCAN in the perfect crystal": "4 O at 1.97–1.98 Å, 0.0 μB", "binding_eV": {"r²SCAN": 0.52, "HSE06": 0.61}}}, "charge_levels": {"about": "Transitions between the charges that count, in eV above the perfect crystal's valence edge, so with no shallow, hydrogen-like ones. HSE06 has only the charges that r²SCAN makes stable, or nearly so, in or near its gap, at the core or in the crystal. The core's are given only within the window in which the clean core stays neutral, as judged by the clean array's bands and by opening or forming a bond to trap two carriers, with like trials of one.", "r²SCAN": {"crystal's_gap": 1.26, "in_the_perfect_crystal": "none found", "window": [0.18, 1.19], "at_the_core": {"0/−1": 0.35}, "binding_eV_with_the_Fermi_level_at_the_window's_ends": [0.69, 0.52]}, "HSE06": {"crystal's_gap": 2.54, "in_the_perfect_crystal": "none found", "window": [0.21, 2.45], "at_the_core": {"0/−1": 0.77}, "binding_eV_with_the_Fermi_level_at_the_window's_ends": [1.17, 0.61]}}, "by_place": {"about": "r²SCAN's binding at each unlike place that it relaxed, with the charge −1 there and in the perfect crystal. It leaves out 2 where the defect didn't hold that charge or the other dislocation changed, which may be lower.", "columns": ["x from the core's middle (Å)", "y", "the clean site's volume (% over the crystal's)", "nearest atoms", "binding (eV)"], "rows": [[-0.1, -0.5, 4.4, "3 O at 1.83–1.89 Å", 0.52], [1.3, -1.3, -6.5, "4 O at 1.88–1.93 Å", 0.15], [13.5, 3.2, 0.4, "4 O at 1.97–2.01 Å", 0.02, "between the dislocations"]]}, "structures_in_r²SCAN": {"about": "Of the main states. Atoms are given in Å from the guest, with z along the line, and at the core y normal to {1-100}. The crystal's nearest neighbours are 1.97 Å apart. A Löwdin charge depends on its basis, and suits only a comparison of the two places.", "clean_core": {"period_ang": 5.21, "in_5.21_ang_of_line": {"rings_of_3_4_5_or_7_atoms": {}, "atoms_without_their_four_usual_neighbours": {"O bonded to 3 Zn": 1, "Zn bonded to 3 O": 1}}, "shortest_and_longest_bonds_ang": {"Zn–O": [1.86, 2.1]}, "least_and_greatest_bond_angle_deg": [86, 135]}, "at_the_core": {"ang_from_the_core's_middle": 0.5, "side": "the extra half-plane's (compressed)", "clean_site's_Voronoi_volume_percent_over_the_crystal's": 4.4, "clean_site's_neighbours": {"O": 3}, "electron's_potential_energy_at_the_clean_site_over_the_far_atoms'_eV": -0.79, "nearest_atoms": "3 O at 1.83–1.89 Å", "ang_off_its_site": 0.1, "host_atoms_that_moved_over_0.3_bonds": 0, "Lowdin_charge_e": 0.68, "moment_added_to_the_cell_muB": 0.0, "charge_correction_eV": 0.05, "atoms": ["Li 0.00 0.00 0.00", "O 1.40 -0.89 -0.78", "O -1.46 -0.80 -0.75", "O 0.08 0.41 1.84", "Zn 2.60 0.45 -0.11", "Zn -2.69 0.52 -0.11", "Zn -1.37 -0.70 2.43", "O 1.70 2.20 -0.74", "Zn 1.41 -0.86 2.40", "Zn -1.51 -2.59 -0.11", "Zn -0.11 3.02 -0.12", "Zn 1.45 -2.67 -0.14", "Zn -1.43 -0.73 -2.66", "O -1.96 2.30 -0.74", "Zn 1.42 -0.84 -2.68", "O 2.75 0.47 1.83", "O -2.77 0.56 1.85", "O 0.02 0.36 -3.37", "Zn 1.48 1.97 2.41", "O -1.51 -2.57 1.85"]}, "in_the_perfect_crystal": {"nearest_atoms": "4 O at 1.97–1.98 Å", "ang_off_its_site": 0.03, "host_atoms_that_moved_over_0.3_bonds": 0, "Lowdin_charge_e": 0.68, "moment_added_to_the_cell_muB": 0.0, "charge_correction_eV": 0.05, "atoms": ["Li 0.00 0.00 0.00", "O 0.00 0.00 1.97", "O 1.62 -0.94 -0.63", "O 0.00 1.87 -0.63", "O -1.62 -0.94 -0.63", "Zn 1.59 -0.92 -2.56", "Zn 0.00 1.84 -2.56", "Zn 1.58 -0.92 2.57", "Zn -1.59 -0.91 2.57", "Zn 0.00 1.83 2.57", "Zn -1.59 -0.92 -2.56", "Zn 1.58 2.76 0.00", "Zn 3.18 -0.01 0.00", "Zn 1.60 -2.76 0.00", "Zn -1.59 2.76 0.00", "Zn -3.19 -0.01 0.00", "Zn -1.60 -2.76 0.00", "O 0.00 0.00 -3.27"]}}, "run_times": ["r²SCAN relaxation of the host alone in the dipole's cell, with a search for lower electronic states, in our DFT code (680 atoms): 58 s on one H100.", "a search of a defect's sites and shapes, with the learned potential PET-MAD, 2 runs (672 to 680 atoms): 246 to 327 s each on 16 vCPUs (AMD EPYC).", "r²SCAN relaxation of the defect in the dipole's cell, with a search for lower electronic states, in our DFT code, 12 runs (680 atoms): 40 to 257 s each on one H100.", "relaxations with a learned potential, and not DFT, 6 runs (672 to 680 atoms): 4 to 13 s each on one shared H100.", "r²SCAN relaxation of the host after the guest has left, in the dipole's cell, with a search for lower electronic states, in our DFT code (680 atoms): 42 s on one H100.", "HSE06 single point of the defect in the dipole's cell, with a search for lower electronic states, in our DFT code, 2 runs (680 atoms): 87 to 123 s each on one H100.", "HSE06 single point of the host alone in the dipole's cell, with a search for lower electronic states, in our DFT code (680 atoms): 89 s on one H100.", "r²SCAN relaxation of carriers that the clean core traps, in the dipole's cell, with a search for lower electronic states, in our DFT code, 9 runs (680 atoms): 41 to 124 s each on one H100.", "dielectric-dependent r²SCAN hybrid single point of the defect in the dipole's cell, with a search for lower electronic states, in our DFT code (680 atoms): 115 s on one H100.", "dielectric-dependent r²SCAN hybrid single point of the host alone in the dipole's cell, with a search for lower electronic states, in our DFT code (680 atoms): 114 s on one H100.", "r²SCAN relaxation of the host alone in the perfect supercell, with a search for lower electronic states, in our DFT code (672 atoms): 620 s on 32 vCPUs (AMD EPYC).", "r²SCAN relaxation of the defect in the perfect supercell, with a search for lower electronic states, in our DFT code, 7 runs (672 atoms): 41 to 86 s each on one H100.", "HSE06 single point of the defect in the perfect supercell, with a search for lower electronic states, in our DFT code (672 atoms): 85 s on one H100.", "HSE06 single point of the host alone in the perfect supercell, with a search for lower electronic states, in our DFT code (672 atoms): 86 s on one H200.", "dielectric-dependent r²SCAN hybrid single point of the defect in the perfect supercell, with a search for lower electronic states, in our DFT code (672 atoms): 111 s on one H100.", "dielectric-dependent r²SCAN hybrid single point of the host alone in the perfect supercell, with a search for lower electronic states, in our DFT code (672 atoms): 106 s on one H200."]}